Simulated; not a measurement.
{"series": "Steps on Ir(100)", "what_changes": "the step's direction", "about": "These values are gathered from the members' own records, and the series may have further members that aren't given here. A pair of members is compared in the methods that have both. The methods disagree on it if two put it in opposite orders, each by more than any stated margin, and it's otherwise too close to tell if one is within that margin. Signs are counted likewise. A percentage is null where the mean size is within the margin. Agreement between methods doesn't show that they're right.", "quantities": [{"quantity": "the step's energy with the widest terraces calculated, in meV/Å", "methods_and_checks": ["Single points in VASP on PBEsol's structures, each stretched to the method's own bulk lattice, at 0 K and with no reconstruction. The slabs are about 18 Å thick, with 0.3 eV of smearing. The method missed our check against eight measured ratios of step energies, with a median error of 14% in r²SCAN+rVV10."], "members": [{"member": "the step along [010]", "note": "Of the (11 -1 1) face: A numerical check moves PBEsol's 216 meV by 24 meV, so the values may be off by about as much.", "r²SCAN+rVV10": 133.9, "PBEsol": 140.1, "RPBE": 104.6, "LDA": 147.7}, {"member": "the step along [011]", "note": "Of the (11 -1 1) face: A numerical check moves PBEsol's 216 meV by 24 meV, so the values may be off by about as much.", "r²SCAN+rVV10": 76.5, "PBEsol": 79.5, "RPBE": 52.3, "LDA": 82.9}], "agreement": {"margin": 3.0, "all methods": {"on_each_member's_sign": {"agree": 2, "disagree": 0}, "on_each_pair's_order": {"agree": 1, "disagree": 0}}, "PBEsol against r²SCAN+rVV10": {"on_each_member's_sign": {"agree": 2, "disagree": 0}, "on_each_pair's_order": {"agree": 1, "disagree": 0}, "mean_difference": 4.6, "mean_absolute_difference_as_percent_of_the_mean_size": 4.4, "mean_absolute_difference_in_changes_between_members_as_percent_of_their_mean_size": 5.6}, "RPBE against r²SCAN+rVV10": {"on_each_member's_sign": {"agree": 2, "disagree": 0}, "on_each_pair's_order": {"agree": 1, "disagree": 0}, "mean_difference": -26.8, "mean_absolute_difference_as_percent_of_the_mean_size": 25.4, "mean_absolute_difference_in_changes_between_members_as_percent_of_their_mean_size": 8.9}, "LDA against r²SCAN+rVV10": {"on_each_member's_sign": {"agree": 2, "disagree": 0}, "on_each_pair's_order": {"agree": 1, "disagree": 0}, "mean_difference": 10.1, "mean_absolute_difference_as_percent_of_the_mean_size": 9.6, "mean_absolute_difference_in_changes_between_members_as_percent_of_their_mean_size": 12.9}}}]}